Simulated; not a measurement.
{"formula": "NiPd6Au2", "space_group": "C2/m", "property": "Bader charges", "method": {"name": "r²SCAN, with Bader's analysis of the density", "program": "our DFT code", "known_error": "In our tests on over 100 crystals, our DFT code's and VASP's mean charges of an element differed by 0.01 e in the median, and by about 0.3 e at most, in perchlorates, where our DFT code's match a calculation with all the electrons."}, "notes": ["Sites are numbered by element in the order of the structure's list, and are given only where an element's atoms differ by 0.05 e or more.", "A Bader charge is not an oxidation state: in a salt it's usually smaller, and in an alloy it also counts how the atoms share the space.", "Our own script averages the atoms' charges, and gives any maximum of the density on a bond between two like atoms of a non-metal or metalloid to those atoms.", "Electrons between the atoms, as in an electride, count as an atom's unless the density has a maximum there.", "The values leave out spin–orbit coupling.", "The remaining notes are on the crystal's structure and ground state.", "r²SCAN can give a metal moments that are too large, or that the real one lacks, and can choose the wrong order."], "values": {"mean_charges_e": {"Ni": 0.47, "Pd": -0.04, "Au": -0.12}, "charges_of_unlike_sites_e": {"Pd1": 0.0, "Pd2": -0.07, "Pd3": -0.05}, "mean_basin_volumes_Å3": {"Ni": 11.2, "Pd": 15.2, "Au": 17.2}}, "structure": {"cell": {"a": 8.841, "b": 3.942, "c": 8.317, "beta": 109.47}, "sites": [["Ni", "2a", 0, 0, 0], ["Pd", "4i", 0.0061, 0, 0.6815], ["Pd", "4i", 0.3261, 0, 0.1067], ["Pd", "4i", 0.3456, 0, 0.7918], ["Au", "4i", 0.3324, 0, 0.4419]], "relaxed_in": "r²SCAN", "starting_structure": "a calculated one from the Alexandria database"}, "ground_state": {"method": "r²SCAN", "program": "our DFT code", "energy_above_hull_meV_per_atom": 21, "magnetic_order": "ferromagnetic"}, "run_times": {"this_property": ["Our DFT code, r²SCAN single point with Bader charges (9 atoms, 960 k-points, spin-polarised): 1.8 min on 16 vCPUs (AMD EPYC)."]}}